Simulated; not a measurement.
{"formula": "Rb2TlNpSe4", "space_group": "P2/m", "property": "electric field gradients and quadrupole couplings", "method": {"name": "r²SCAN+rVV10", "program": "dft", "known_error": "In our tests on 74 crystals, none a known magnet or with a U, 83 quadrupole couplings lay typically 10% from the measured ones, but small ones can be far off, and in four salts with nearly degenerate d orbitals Fe's Mössbauer splittings were mostly 1.6 to 3 times too large."}, "notes": ["The gradients are for atoms at rest. Vzz is the tensor's principal value of largest size. A coupling is the size of eQVzz/h, for the isotope's tabulated quadrupole moment Q (Stone, IAEA, INDC(NDS)-0833, 2021). A site's number counts its element's sites in the structure's order.", "Spin–orbit coupling is left out, which can move the gradients at and beside Tl and Np. In our tests it moved some heavy elements' by next to nothing, and Bi's in Bi₂Se₃ by over half.", "We haven't compared a gradient at Tl with measurement, so the known error doesn't cover it.", "The gradients are those of the magnetic state, whose order, uneven filling of the orbitals or slight distortion can give a site a gradient or an asymmetry that the structure's symmetry forbids. Where it makes a site's atoms differ, the largest is given. An NQR line leaves out the hyperfine field of that order, which would split it.", "The remaining notes are on the crystal's structure and ground state.", "A partly filled 5f shell has several states in r²SCAN, and a calculation can end in one that is up to 0.1 eV per atom above the lowest, with another gap and another ranking of the magnetic orders.", "The ground state's moments on neptunium are the spins alone, without the orbital moments that spin–orbit coupling brings. The real moments on neptunium, and their order, may be quite different, or they may vanish.", "r²SCAN puts the filled 5f levels of neptunium too high and the empty ones too low, which can close a gap.", "r²SCAN+rVV10 can give a metal moments that are too large, or that the real one lacks, and can choose the wrong order."], "caution": "Some of these results are doubtful; see the notes after them.", "values": {"sites": {"Rb1": {"Vzz_1e21_V_per_m2": -4.52, "asymmetry": 0.2, "Vzz_axis": "at 42° to its shortest bond (to Se)", "isotope": "87Rb", "quadrupole_coupling_size_MHz": 14.6, "highest_NQR_line_MHz": 7.35}, "Rb2": {"Vzz_1e21_V_per_m2": -5.42, "asymmetry": 0.19, "Vzz_axis": "at 38° to its shortest bond (to Se)", "isotope": "87Rb", "quadrupole_coupling_size_MHz": 17.5, "highest_NQR_line_MHz": 8.8}, "Tl": {"Vzz_1e21_V_per_m2": 11.7, "asymmetry": 0.13}, "Np": {"Vzz_1e21_V_per_m2": null}, "Se1": {"Vzz_1e21_V_per_m2": -15.9, "asymmetry": 0.25}, "Se2": {"Vzz_1e21_V_per_m2": 7.52, "asymmetry": 0.42}}}, "structure": {"cell": {"a": 7.609, "b": 4.227, "c": 8.208, "beta": 107.58}, "sites": [["Rb", "1a", 0, 0, 0], ["Rb", "1e", 0.5, 0.5, 0], ["Tl", "1f", 0, 0.5, 0.5], ["Np", "1g", 0.5, 0, 0.5], ["Se", "2m", 0.2396, 0, 0.6942], ["Se", "2n", 0.278, 0.5, 0.2985]], "relaxed_in": "r²SCAN+rVV10", "starting_structure": "a calculated one from the Alexandria database"}, "ground_state": {"method": "r²SCAN+rVV10", "program": "dft", "energy_above_hull_meV_per_atom": 54, "magnetic_order": "antiferromagnetic"}, "notes_on_the_results": {"notes": ["In 10²¹ V/m², Vzz comes out as +13.4 (asymmetry 0.34) at Np. That isn't given as a value, since the f shell may be partly filled, and this calculation can't be relied on for which of its orbitals are filled.", "At Tl, Se1 and Se2, a coarser mesh of k-points may change the gradient by up to a quarter, or by 0.04 × 10²¹ V/m² where it is small.", "The remaining notes are on the crystal's structure and ground state.", "Spin–orbit coupling takes the ground state's density of states at the Fermi level from 0.24 to 0.30 per eV per atom."]}, "run_times": {"this_property": ["r²SCAN+rVV10 single point with electric field gradients, 2 runs (16 atoms, spin-polarised): 2.1 min (180 k-points) and 3.7 min (378 k-points) on 16 vCPUs (Intel Xeon)."]}}